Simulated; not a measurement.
{"formula": "SrCa2Ge", "space_group": "Cmcm", "property": "Bader charges", "method": {"name": "r²SCAN, with Bader's analysis of the density", "program": "our DFT code", "known_error": "In our tests on over 100 crystals, our DFT code's and VASP's mean charges of an element differed by 0.01 e in the median, and by about 0.3 e at most, in perchlorates, where our DFT code's match a calculation with all the electrons."}, "notes": ["A Bader charge is not an oxidation state: in a salt it's usually smaller, and in an alloy it also counts how the atoms share the space.", "Our own script averages the atoms' charges, and gives any maximum of the density on a bond between two like atoms of a non-metal or metalloid to those atoms.", "Electrons between the atoms, as in an electride, count as an atom's unless the density has a maximum there."], "caution": "Some of these results are doubtful; see the notes after them.", "values": {"mean_charges_e": {"Sr": 1.15, "Ca": null, "Ge": -2.69}, "mean_basin_volumes_Å3": {"Sr": 27.9, "Ca": 21.7, "Ge": 54.9}, "electrons_outside_the_atoms_per_formula_unit": null}, "structure": {"cell": {"a": 4.596, "b": 13.238, "c": 9.181}, "sites": [["Sr", "4c", 0, 0.0657, 0.25], ["Ca", "8f", 0, 0.344, 0.0628], ["Ge", "4c", 0, 0.7552, 0.25]], "relaxed_in": "r²SCAN", "starting_structure": "a calculated one from the Alexandria database"}, "ground_state": {"method": "r²SCAN", "program": "our DFT code", "energy_above_hull_meV_per_atom": 83, "magnetic_order": "none"}, "notes_on_the_results": {"notes": ["The density has maxima away from the nuclei, whose 0.64 electrons per formula unit belong to no atom.", "Some are so faint that a small change of the density could remove them. Ca has +1.09 e with them and about +0.77 without, so its charge is not settled.", "The basins leave out 10% of the cell, where the density is under 0.001 electrons per bohr³ or belongs to no atom."]}, "run_times": {"this_property": ["Our DFT code, r²SCAN single point with Bader charges (8 atoms, 324 k-points): 28 s on 4 vCPUs (AMD EPYC)."]}}